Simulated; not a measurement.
{"formula": "AgMnCl3", "space_group": "R-3", "property": "orbital make-up of the electronic states", "method": {"name": "r²SCAN+U (U = 1.7 eV on Mn), with Löwdin's projections of the states", "program": "our DFT code", "known_error": "In our tests on eleven compounds of Cr to Ni, VASP's U, which acts on other orbitals than our DFT code's, gave the d states 1 to 9 points more of the valence edge, in one made the lowest empty state another band's, and moved the d states' centre up by up to 0.4 eV and the anion's p down by up to 0.6 in the five where those were compared, while another choice of orbitals often changes a share by 10 to 60% of itself."}, "notes": ["Our DFT code projects the states on free atoms' orbitals, made orthogonal by Löwdin's method, and our own script averages over energy, so counts and shares are approximate.", "A shell's centre is the mean energy of the middle 80% of its filled states, over all its element's atoms, and its marks are the means around their 10% and 90% points. Its count includes its share of the bonds, so a formally empty shell has one too.", "Energies are from the valence-band top, and states are counted down to −12 eV, or −17 for Cl 3p. A shell may have gaps between its marks, so its centre is a mean and needn't be a level. Weight in a distant band can pull a mark far out, and the centre too.", "The U lowers the filled states of the shell that it acts on and raises the empty ones, so these figures depend on its size.", "The shares of the highest filled and the lowest empty state are means over any states that are degenerate with them. Those within 0.3 eV can differ, since a flatter band nearby can outweigh that state.", "The remaining notes are on the crystal's structure and ground state.", "In our tests on five chlorides and bromides, the gap in r²SCAN with a U was up to 1.5 eV too narrow.", "r²SCAN+U can choose the wrong magnetic order, or give one to a crystal that really has none."], "caution": "Some of these results are doubtful; see the notes after them.", "structure": {"cell": {"a": 6.594, "c": 18.2}, "sites": [["Ag", "6c", 0, 0, 0.1384], ["Mn", "6c", 0, 0, 0.3392], ["Cl", "18f", 0.0094, 0.3709, 0.9204]], "relaxed_in": "r²SCAN+U (U = 1.7 eV on Mn)", "starting_structure": "a calculated one, made by putting other elements into a structure from the Materials Project or the Crystallography Open Database and relaxing it with the learned potential PET-OMat"}, "values": {"filled_shells": {"Ag 4d": {"electrons_per_atom": 9.9, "centre_eV": -1.61, "lower_mark_eV": -3.3, "upper_mark_eV": -0.4}, "Mn 3d": {"electrons_per_atom": 5.2, "centre_eV": -3.06, "lower_mark_eV": -4.5, "upper_mark_eV": -1.0}, "Cl 3p": {"electrons_per_atom": 5.6, "centre_eV": -2.8, "lower_mark_eV": -4.5, "upper_mark_eV": -0.7}}, "shares_within_0.3_eV_of_the_valence_band_top_percent": {"Cl 3p": 51, "Ag 4d": 35, "Mn 3d": 13, "the rest": 1}, "shares_within_0.3_eV_of_the_conduction_band_bottom_percent": {"Cl 3p": 4, "Mn 3d": 2, "the rest": 94}, "shares_of_the_highest_filled_state_percent": {"Cl 3p": 55, "Ag 4d": 26, "Mn 3d": 18, "the rest": 1}, "shares_of_the_lowest_empty_state_percent": {"Cl 3p": 2, "Mn 3d": 1, "the rest": 98}}, "ground_state": {"method": "r²SCAN+U", "program": "our DFT code", "energy_above_hull_meV_per_atom": 7, "magnetic_order": "antiferromagnetic"}, "notes_on_the_results": {"notes": ["The rest of the states lies in shells that aren't named, such as most elements' outer s, or in no orbital, as between the atoms. At the conduction-band bottom it is so large that the named shells are a poor description. Most metals' empty p shells aren't projected on, so their neighbours' counts and shares take in part of that weight."]}, "run_times": {"this_property": ["Our DFT code, r²SCAN+U single point with density of states (20 atoms, 5×5×5 k-mesh, 10×10×10 k-mesh for the density of states, spin-polarised): 47 s on 16 vCPUs (AMD EPYC)."]}}